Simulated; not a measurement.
{"formula": "Ag3Sn2Si3P6", "space_group": "I-43m", "property": "point defect", "of": {"defect": "Ag vacancy"}, "method": {"name": "HSE06 supercell at one k-point, with the atoms held where r²SCAN left them after a search in PBEsol, and corrected for its size", "program": "VASP 6.6.1, with our DFT code for the band gap and the permittivities, and pydefect 0.10.1 for the correction", "known_error": "This sort of defect wasn't checked systematically, but donors' levels deeper than 0.1 eV were 0.3 eV from measured ones on average, and anion vacancies' 0.5 eV."}, "notes": ["Charges from +3 to −1 were calculated, in a supercell of 56 atoms whose images lie 10.4 Å apart. There, at one mean-value k-point, away from Γ, VASP relaxed eight defect structures with PBEsol, and then, with r²SCAN, the best at each charge that the defect held. A relaxation stops, often at its first step in the second functional, once it is predicted to gain under 4 meV more in the first or 8 meV in the second, and that gain is counted. One that runs out of steps may have up to 50 meV left. The size correction (after Kumagai and Oba) uses a static permittivity of 19.6, from our DFT code's perturbation theory with r²SCAN. That functional gives this crystal a direct gap of only 0.40 eV, so the permittivity is a rough one, from a coarse k-mesh that avoids the points of high symmetry.", "A shallow level's depth isn't the hybrid's own, since the model takes its mass and permittivity from the study in r²SCAN."], "caution": "Some of these results are doubtful; see the notes after them.", "values": {"host_band_gap_eV": 0.51, "stable_charges": [0, -1], "transition_levels": [{"charges": "0/-1", "above_valence_band_eV": 0.02, "below_conduction_band_eV": 0.49, "kind": "shallow acceptor"}]}, "structure": {"cell": {"a": 10.407}, "sites": [["Ag", "12e", 0.1966, 0, 0], ["Sn", "8c", 0.2053, 0.2053, 0.2053], ["Si", "12d", 0.25, 0.5, 0], ["P", "24g", 0.1257, 0.1257, 0.6266]], "relaxed_in": "r²SCAN", "starting_structure": "a measured one from the Crystallography Open Database"}, "ground_state": {"method": "r²SCAN", "program": "our DFT code", "energy_above_hull_meV_per_atom": 0, "magnetic_order": "none"}, "notes_on_the_results": {"notes": ["VASP then ran HSE06 on two of the defect's structures and on the perfect cell, with the atoms held. Those are the states that were stable in r²SCAN or might become so, and the hybrid hasn't tested any other charge. The valence-band top is the perfect cell's highest level, moved by r²SCAN's step from its k-point to the true top, and the gap of 0.5 eV is HSE06's by our DFT code. These values leave out spin–orbit coupling, which hardly changes the ground state's gap.", "As the Fermi level rises through the gap, the defect's charge goes from 0 to −1. (0/−1) is shallow: no deeper state of its hole was found, and a hydrogen-like model with a calculated band mass of 0.67 free-electron masses binds it by roughly 0.024 eV. No positive state was found to be stable in the gap.", "Counting from the valence-band top, the study from r²SCAN's energies, in the same gap, has (0/−1) shallow, about 0.024 eV from the valence-band top by a hydrogen-like model.", "At a charge of −1, its 2 nearest P (at first 2.61 Å away) move about 0.1 Å inwards, its 4 nearest Ag (at first 2.89 Å away) move by under 0.05 Å on average, and its 2 nearest Sn (at first 3.02 Å away) move about 0.1 Å inwards.", "In HSE06 some of the charge is in a band at a charge of 0, so that state is left out.", "These further numbers aren't settled. A state at a charge of 0 isn't counted, since some of the charge is in a band. If it is counted, then by HSE06's own states, at 0 and −1, (0/−1) lies 0.19 eV above the valence-band top. The energy of so spread a hole depends on the cell. At its one k-point, the perfect crystal's highest filled level lies 0.03 eV below the valence-band top, and the hole gains up to 0.12 eV by exchange with itself.", "The remaining notes are on the crystal's structure and ground state.", "In r²SCAN, a gap as narrow as this crystal's is often half the real one, or less."]}, "run_times": {"this_property": ["Our DFT code, r²SCAN single point (28 atoms, 3×3×3 k-mesh): 10 s on 4 vCPUs (Intel Xeon 6975P-C).", "Our DFT code, HSE06 single point with band energies (28 atoms, 3×3×3 k-mesh, bands at 2 k-points): 2.4 min on 16 vCPUs (AMD EPYC).", "Our DFT code, r²SCAN single point with band energies (28 atoms, 32 k-points, bands at 4 k-points): 20 s on 4 vCPUs (AMD EPYC 9R45).", "Our DFT code, r²SCAN DFPT permittivity and Born charges with their ground state (28 atoms, 3×3×3 k-mesh): 5.4 min on 16 vCPUs (AMD EPYC).", "Our DFT code, r²SCAN DFPT Γ-point phonons with their ground state (28 atoms, 3×3×3 k-mesh): 3.0 min on one H100 GPU.", "pydefect, finite-size charge corrections, 8 runs: 2 to 3 s each on 4 vCPUs, summing to 22 s.", "Its runs, timed or not, include those on the perfect crystal, and the semilocal search for the defect's structures."]}}